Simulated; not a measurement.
{"formula": "C13H12N4O2", "space_group": "P-1", "property": "electric field gradients and quadrupole couplings", "method": {"name": "r²SCAN+rVV10", "program": "dft", "known_error": "In our tests on 74 crystals, 83 quadrupole couplings of various elements lay typically 10% from the measured ones, and within 25% four times in five, though small ones can be far off."}, "notes": ["The gradients are for atoms at rest. Vzz is the tensor's principal value of largest size. A coupling is the size of eQVzz/h, for the isotope's tabulated quadrupole moment Q (Stone, IAEA, INDC(NDS)-0833, 2021). A site's number counts its element's sites in the structure's order.", "Our tests had no ²H, and no ¹⁴N in a molecule. Where water or a CH₃, NH₃ or NH₄ group turns, a measured coupling is an average, and can be far smaller.", "The remaining notes are on the crystal's structure and ground state.", "In a crystal of molecules, the gap in r²SCAN+rVV10 was typically 35 to 45% narrower than by G₀W₀ in our tests."], "caution": "Some of these results are doubtful; see the notes after them.", "values": {"sites": {"C1": {"Vzz_1e21_V_per_m2": -3.21, "asymmetry": 0.16}, "C2": {"Vzz_1e21_V_per_m2": 2.17, "asymmetry": 0.13}, "C3": {"Vzz_1e21_V_per_m2": 1.97, "asymmetry": 0.29}, "C4": {"Vzz_1e21_V_per_m2": 2.26, "asymmetry": 0.12}, "C5": {"Vzz_1e21_V_per_m2": 2.15, "asymmetry": 0.14}, "C6": {"Vzz_1e21_V_per_m2": -3.24, "asymmetry": 0.15}, "C7": {"Vzz_1e21_V_per_m2": -2.07, "asymmetry": 0.27}, "C8": {"Vzz_1e21_V_per_m2": 3.14, "asymmetry": 0.87}, "C9": {"Vzz_1e21_V_per_m2": -2.07, "asymmetry": 0.43}, "C10": {"Vzz_1e21_V_per_m2": -2.43, "asymmetry": 0.82}, "C11": {"Vzz_1e21_V_per_m2": 3.41, "asymmetry": 0.44}, "C12": {"Vzz_1e21_V_per_m2": 3.21, "asymmetry": 0.53}, "C13": {"Vzz_1e21_V_per_m2": -2.9, "asymmetry": 0.19}, "H1": {"Vzz_1e21_V_per_m2": 2.85, "asymmetry": 0.08, "isotope": "2H", "quadrupole_coupling_size_MHz": 0.197, "highest_NQR_line_MHz": 0.152}, "H2": {"Vzz_1e21_V_per_m2": 2.57, "asymmetry": 0.2, "isotope": "2H", "quadrupole_coupling_size_MHz": 0.177, "highest_NQR_line_MHz": 0.142}, "H3": {"Vzz_1e21_V_per_m2": 2.91, "asymmetry": 0.08, "isotope": "2H", "quadrupole_coupling_size_MHz": 0.201, "highest_NQR_line_MHz": 0.155}, "H4": {"Vzz_1e21_V_per_m2": 2.92, "asymmetry": 0.08, "isotope": "2H", "quadrupole_coupling_size_MHz": 0.202, "highest_NQR_line_MHz": 0.155}, "H5": {"Vzz_1e21_V_per_m2": 2.76, "asymmetry": 0.07, "isotope": "2H", "quadrupole_coupling_size_MHz": 0.191, "highest_NQR_line_MHz": 0.146}, "H6": {"Vzz_1e21_V_per_m2": 2.71, "asymmetry": 0.08, "isotope": "2H", "quadrupole_coupling_size_MHz": 0.187, "highest_NQR_line_MHz": 0.144}, "H7": {"Vzz_1e21_V_per_m2": 2.78, "asymmetry": 0.06, "isotope": "2H", "quadrupole_coupling_size_MHz": 0.192, "highest_NQR_line_MHz": 0.147}, "H8": {"Vzz_1e21_V_per_m2": 2.9, "asymmetry": 0.12, "isotope": "2H", "quadrupole_coupling_size_MHz": 0.2, "highest_NQR_line_MHz": 0.156}, "H9": {"Vzz_1e21_V_per_m2": 3.0, "asymmetry": 0.11, "isotope": "2H", "quadrupole_coupling_size_MHz": 0.207, "highest_NQR_line_MHz": 0.161}, "H10": {"Vzz_1e21_V_per_m2": 2.78, "asymmetry": 0.08, "isotope": "2H", "quadrupole_coupling_size_MHz": 0.192, "highest_NQR_line_MHz": 0.148}, "H11": {"Vzz_1e21_V_per_m2": 2.73, "asymmetry": 0.16, "isotope": "2H", "quadrupole_coupling_size_MHz": 0.189, "highest_NQR_line_MHz": 0.149}, "H12": {"Vzz_1e21_V_per_m2": 2.76, "asymmetry": 0.08, "isotope": "2H", "quadrupole_coupling_size_MHz": 0.191, "highest_NQR_line_MHz": 0.147}, "O1": {"Vzz_1e21_V_per_m2": 14.8, "asymmetry": 0.65, "isotope": "17O", "quadrupole_coupling_size_MHz": 9.17, "highest_NQR_line_MHz": 2.57}, "O2": {"Vzz_1e21_V_per_m2": 14.8, "asymmetry": 0.68, "isotope": "17O", "quadrupole_coupling_size_MHz": 9.17, "highest_NQR_line_MHz": 2.56}, "N1": {"Vzz_1e21_V_per_m2": -6.99, "asymmetry": 0.12, "Vzz_axis": "at 52° to its shortest bond (to C)", "isotope": "14N", "quadrupole_coupling_size_MHz": 3.45, "highest_NQR_line_MHz": 2.7}, "N2": {"Vzz_1e21_V_per_m2": -9.8, "asymmetry": 0.32, "Vzz_axis": "at 57° to its shortest bond (to C)", "isotope": "14N", "quadrupole_coupling_size_MHz": 4.84, "highest_NQR_line_MHz": 4.01}, "N3": {"Vzz_1e21_V_per_m2": -8.44, "asymmetry": 0.24, "Vzz_axis": "along c", "isotope": "14N", "quadrupole_coupling_size_MHz": 4.17, "highest_NQR_line_MHz": 3.38}, "N4": {"Vzz_1e21_V_per_m2": -5.25, "asymmetry": 0.26, "Vzz_axis": "at 88° to its shortest bond (to C)", "isotope": "14N", "quadrupole_coupling_size_MHz": 2.6, "highest_NQR_line_MHz": 2.12}}}, "structure": {"cell": {"a": 6.539, "b": 9.22, "c": 10.424, "alpha": 108.75, "beta": 103.2, "gamma": 95.96}, "sites": [["C", "2i", 0.0103, 0.0858, 0.4112], ["C", "2i", 0.0178, 0.5742, 0.1422], ["C", "2i", 0.1032, 0.0679, 0.6434], ["C", "2i", 0.1134, 0.1528, 0.5555], ["C", "2i", 0.1796, 0.4602, 0.9573], ["C", "2i", 0.1993, 0.5353, 0.1003], ["C", "2i", 0.2023, 0.8584, 0.0196], ["C", "2i", 0.2581, 0.5489, 0.4857], ["C", "2i", 0.3074, 0.0941, 0.0361], ["C", "2i", 0.3171, 0.9358, 0.1568], ["C", "2i", 0.3683, 0.662, 0.7237], ["C", "2i", 0.482, 0.7862, 0.5781], ["C", "2i", 0.4895, 0.7888, 0.713], ["H", "2i", 0.0308, 0.6334, 0.2528], ["H", "2i", 0.057, 0.8876, 0.7708], ["H", "2i", 0.1209, 0.7382, 0.9702], ["H", "2i", 0.1821, 0.1222, 0.7555], ["H", "2i", 0.1978, 0.2732, 0.5979], ["H", "2i", 0.1665, 0.4498, 0.3933], ["H", "2i", 0.32, 0.4314, 0.9231], ["H", "2i", 0.3307, 0.2008, 0.0149], ["H", "2i", 0.3593, 0.8976, 0.245], ["H", "2i", 0.3631, 0.6566, 0.8253], ["H", "2i", 0.386, 0.6156, 0.2916], ["H", "2i", 0.4264, 0.1206, 0.4395], ["O", "2i", 0.0273, 0.1724, 0.3294], ["O", "2i", 0.3965, 0.571, 0.1932], ["N", "2i", 0.1981, 0.9579, 0.9455], ["N", "2i", 0.254, 0.5421, 0.6103], ["N", "2i", 0.3666, 0.666, 0.4646], ["N", "2i", 0.3847, 0.0872, 0.1667]], "relaxed_in": "r²SCAN+rVV10", "starting_structure": "a measured one from the Crystallography Open Database"}, "ground_state": {"method": "r²SCAN+rVV10", "program": "dft", "energy_above_hull_meV_per_atom": 241, "magnetic_order": "none"}, "notes_on_the_results": {"notes": ["By Löwdin's projections, N1's p orbital along the axis of Vzz holds 1.53 electrons, and the two across it 1.19 each on average; N2's p orbital along the axis of Vzz holds 1.62 electrons, and the two across it 1.13 each on average; N3's p orbital along the axis of Vzz holds 1.57 electrons, and the two across it 1.17 each on average. These counts move charge from anions to cations, so they compare only between sites with like neighbours, and to about 0.03 electron. In our tests such counts followed large changes of a gradient, but not always those of about 10%.", "Where the asymmetry is near 1, Vzz's sign and axis say little.", "The remaining notes are on the crystal's structure and ground state.", "Its volume ends 7% smaller than in the measured structure from which it began. The calculation leaves out thermal and zero-point expansion."]}, "run_times": {"this_property": ["r²SCAN+rVV10 single point with electric field gradients (62 atoms, 84 k-points): 39 s on 16 vCPUs (Intel Xeon).", "r²SCAN+rVV10 single point (62 atoms, 84 k-points): 66 s on 16 vCPUs (Intel Xeon).", "Together these used 28 vCPU-minutes."]}}